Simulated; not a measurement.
{"formula": "KTlPaI6", "space_group": "P-31c", "property": "magnetic ground state among collinear orders", "method": {"name": "r²SCAN+rVV10", "program": "dft", "known_error": "On compounds of Ce, Yb and the actinides in our tests, it told rightly whether a magnet has a net moment or is an antiferromagnet in 29 of 41, and gave moments to 30 of 43 that have no magnetic order. Its competing phases and elements may have used any of our builds. Put on one zero, their energies agreed within 0.13 meV per atom in nine of ten, but about one magnetic run in fifty ended in another state."}, "notes": ["The moments are spins alone, and a site's is that within a sphere whose radius is about 0.4 of its atom's shortest bond.", "The values with spin–orbit coupling rest on a further run, with no atom moved and the spins started along c. All the others leave it out.", "Few compounds of Pa have been made, so a missing competing phase is likelier than usual.", "A partly filled 5f shell has several states in r²SCAN, and a calculation can end in one that is up to 0.1 eV per atom above the lowest, with another gap and another ranking of the magnetic orders.", "The moments on protactinium are the spins alone, without the orbital moment, which opposes the spin and is usually as large or larger. The real moments on protactinium, and their order, may be quite different, or they may vanish.", "r²SCAN puts the filled 5f levels of protactinium too high and the empty ones too low, so the real gap may be much wider than r²SCAN's, as it was by 1.5 to 2 eV in our tests of three dioxides.", "With spin–orbit coupling a gap in r²SCAN+rVV10 is usually too narrow, so it needn't be nearer the real one than the gap without."], "caution": "Some of these results are doubtful; see the notes after them.", "structure": {"cell": {"a": 8.405, "c": 13.923}, "sites": [["K", "2c", "1/3", "2/3", 0.25], ["Tl", "2b", 0, 0, 0], ["Pa", "2d", "2/3", "1/3", 0.25], ["I", "12i", 0.0386, 0.3738, 0.623]], "relaxed_in": "r²SCAN+rVV10", "starting_structure": "a calculated one from the Alexandria database"}, "values": {"magnetic_order": "antiferromagnetic", "kind_of_order_is_decided_in_this_method": false, "net_moment_μB_per_formula_unit": 0.0, "site_moments_μB": {"Pa": [1.04, -1.04]}, "with_spin_orbit": {"sizes_of_spin_moments_μB": {"Pa": 0.96}}, "without_it_on_the_same_k_points": {"sizes_of_spin_moments_μB": {"Pa": 1.04}}, "list_of_orders": [{"order": "the ground state's order (spins opposed in none of the Pa–Pa pairs at 8.40 Å and all at 8.49 Å)", "energy_meV_per_magnetic_atom": -0.2}, {"order": "spins opposed in 2/3 of the Pa–Pa pairs at 8.40 Å and 1/3 at 8.49 Å", "energy_meV_per_magnetic_atom": -0.1}, {"order": "spins opposed in 2/3 of the Pa–Pa pairs at 8.40 Å and half at 8.49 Å", "energy_meV_per_magnetic_atom": -0.1}, {"order": "spins opposed in none of the Pa–Pa pairs at 8.40 Å and half at 8.49 Å", "energy_meV_per_magnetic_atom": -0.1}, {"order": "parallel spins", "energy_meV_per_magnetic_atom": 0}]}, "ground_state": {"method": "r²SCAN+rVV10", "program": "dft", "energy_above_hull_meV_per_atom": 54}, "notes_on_the_results": {"notes": ["By their coarse meshes of k-points, the list's energies can be several meV off.", "The magnetic order is undecided, since the lowest states are too close to rank with confidence. One of them has a net moment of 1.0 μB per formula unit, and the values are for another. Spins are parallel out to 8.40 Å, and opposed in all of the Pa–Pa pairs at 8.49 Å and in all at 11.94 Å. The spins form alternating (001) layers, 7.0 Å apart. With its spins parallel, the net moment is 1.00 μB per formula unit, which counts the spin outside the spheres too. The spins lie 8.4 Å or more apart and hardly couple, so they would be paramagnetic at all but the lowest temperatures.", "This is the lowest state found from seven collinear starts. The list's distances and energies, per Pa, are from rougher runs with fewer k-points, on the structure relaxed from parallel spins. With the full k-points, and relaxed only where that promised a gain, this state lies 0.2 meV per Pa below parallel spins. Relaxing this order promised next to no gain, so its structure is the one to which the parallel start relaxed. The list leaves out further states, from −0.1 up.", "The ground state's band edges weren't searched for again with spin–orbit coupling, so its gap with that may be too wide."]}}